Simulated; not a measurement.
{"material": "amorphous Nb₀.₇Mg₀.₃O₂.₀₅ on monolayer MoS₂", "family": "amorphous insulators on monolayer channels", "design": {"channel": "MoS2", "host": "Nb", "guest": "Mg", "share": 0.3, "nitrogen": 0}, "what": "one cell of amorphous Nb₀.₇Mg₀.₃O₂.₀₅", "formula": "Mg10Nb24O70", "method": "Quenched from the melt with the learned potential PET-MAD, which also gave the vibrations, and relaxed with its cell in r²SCAN (our DFT code). The gap with vibrations is from one snapshot, so its difference from the gap at rest is noisy. A gap is at Γ. It passes over one filled level for every 20 anions, and up to as many empty ones that are spread over fewer than ten atoms. Our DFT code is version 0.2.0, and VASP is version 6.6.1, in our patched build r10. PET-MAD gives forces in two ways, as the gradient of its energy and by a quicker direct prediction, which needn't agree with it. This cell was quenched with the gradient, and the glasses in the method's own check against measurements with the direct forces. The optical permittivity is from r²SCAN in VASP.", "check_against_measurements": {"summary": "This method failed its check, against 20 barriers for holes by photoemission on MoS₂ and WS₂ of one or more layers. A change of insulator was 1.31 eV off (root mean square), where 0.5 was allowed and predicting no change gives 1.28. The values were 1.0 eV off, and the worst, one each of TiO₂ and ZnO, 2.5 eV. Three changes of channel on silica were 0.95 eV off, against 0.57. Six conduction edges by internal photoemission were from 0.4 eV too low to 1.4 eV too high. These figures are from before hydrogen was tethered to the anions in the melt. The channel's gap, which the barrier for electrons subtracts, is unchecked, as are the density, the permittivity and the bonds.", "properties": {}}, "caveats": ["By our own rule, a cell is partly crystallised if its cations' strongest Bragg peak is over half a perfect crystal's. Glassy ones have 0.15 to 0.4 of it, and some lie between.", "The hybrid's gaps of these glasses can miss those of real films by about 2 eV either way. Silica's is 9.9 eV against a measured 8.9 (Afanas'ev and Stesmans, 2000)."], "quench_ps": 14.7, "partly_crystallised": false, "density_g_cm3": 4.003, "optical_permittivity_zz": 3.975, "gap_ev": {"r2scan": 3.645, "hse06": 4.717, "dielectric_dependent_pbe0": 5.499, "dielectric_dependent_pbe0_with_vibrations": 4.965}, "cations": {"Mg": {"anions_around": 4.9, "median_bond_angstrom": 2.051}, "Nb": {"anions_around": 5.625, "median_bond_angstrom": 1.965}}, "largest_force_left_ev_angstrom": 0.053, "structure_from_learned_potential": {"lattice_angstrom": [[11.527, 0.0, 0.0], [0.0, 11.527, 0.0], [0.0, 0.0, 11.527]], "sites_fractional": [["Mg", 0.967, 0.8099, 0.359], ["Mg", 0.8441, 0.6649, 0.1311], ["O", 0.1015, 0.817, 0.5887], ["O", 0.1155, 0.9461, 0.1204], ["O", 0.6672, 0.1014, 0.1104], ["O", 0.304, 0.7038, 0.5921], ["O", 0.5987, 0.3236, 0.0349], ["Nb", 0.4139, 0.5164, 0.3708], ["O", 0.3479, 0.8298, 0.3484], ["O", 0.9351, 0.4804, 0.3944], ["Mg", 0.8751, 0.0904, 0.8419], ["O", 0.9478, 0.5438, 0.0712], ["O", 0.0557, 0.1336, 0.5321], ["Nb", 0.5867, 0.2089, 0.7063], ["Mg", 0.0291, 0.2913, 0.6009], ["Nb", 0.7182, 0.2602, 0.4565], ["O", 0.9015, 0.083, 0.0265], ["O", 0.5985, 0.5325, 0.9413], ["O", 0.8692, 0.2433, 0.5167], ["O", 0.2238, 0.5321, 0.1249], ["O", 0.7695, 0.2135, 0.311], ["Mg", 0.5942, 0.9461, 0.8399], ["Nb", 0.1745, 0.2697, 0.3457], ["O", 0.5464, 0.6049, 0.429], ["Nb", 0.4719, 0.2486, 0.9691], ["O", 0.4052, 0.0043, 0.2026], ["O", 0.2957, 0.968, 0.9473], ["Nb", 0.2348, 0.7774, 0.4648], ["O", 0.4937, 0.0056, 0.4417], ["O", 0.4256, 0.1499, 0.6862], ["O", 0.1712, 0.3211, 0.1901], ["O", 0.0777, 0.5829, 0.8472], ["O", 0.9256, 0.7377, 0.7486], ["O", 0.9855, 0.9573, 0.4451], ["Nb", 0.6099, 0.5116, 0.5471], ["O", 0.7539, 0.5663, 0.5665], ["Nb", 0.3572, 0.9937, 0.3628], ["Nb", 0.0793, 0.6947, 0.7244], ["O", 0.1591, 0.3305, 0.7048], ["O", 0.2046, 0.0317, 0.7115], ["O", 0.9409, 0.2375, 0.7737], ["O", 0.1511, 0.3586, 0.4781], ["Nb", 0.7238, 0.4357, 0.0324], ["Nb", 0.3184, 0.3961, 0.15], ["O", 0.8928, 0.0378, 0.2452], ["O", 0.818, 0.3119, 0.0903], ["O", 0.2408, 0.9477, 0.4858], ["Nb", 0.0776, 0.9856, 0.6065], ["O", 0.5039, 0.1016, 0.9004], ["O", 0.383, 0.2428, 0.104], ["O", 0.7689, 0.9621, 0.8696], ["O", 0.4336, 0.668, 0.8626], ["O", 0.5442, 0.5381, 0.6958], ["Nb", 0.8123, 0.8087, 0.8579], ["O", 0.9066, 0.7087, 0.4713], ["Nb", 0.9256, 0.562, 0.5196], ["Nb", 0.802, 0.1562, 0.1443], ["O", 0.1231, 0.7093, 0.054], ["O", 0.767, 0.0505, 0.4637], ["O", 0.1905, 0.782, 0.8066], ["Nb", 0.9256, 0.1041, 0.4068], ["O", 0.6655, 0.7788, 0.8009], ["O", 0.6537, 0.8356, 0.5393], ["Nb", 0.4017, 0.915, 0.0626], ["O", 0.3357, 0.7844, 0.1092], ["O", 0.1389, 0.3935, 0.9583], ["O", 0.4097, 0.4481, 0.5189], ["O", 0.9101, 0.807, 0.1975], ["O", 0.7698, 0.7286, 0.9921], ["Mg", 0.3532, 0.7646, 0.7446], ["Nb", 0.2357, 0.3536, 0.8397], ["Nb", 0.6343, 0.9829, 0.5339], ["O", 0.2942, 0.6179, 0.3667], ["O", 0.381, 0.412, 0.9642], ["O", 0.5382, 0.8666, 0.9926], ["O", 0.3147, 0.48, 0.7596], ["O", 0.0211, 0.2087, 0.3227], ["O", 0.6842, 0.3479, 0.6401], ["O", 0.6253, 0.0345, 0.6912], ["O", 0.1242, 0.7499, 0.3461], ["O", 0.5147, 0.3246, 0.8097], ["O", 0.4446, 0.4914, 0.204], ["Nb", 0.9631, 0.9363, 0.105], ["Mg", 0.2234, 0.694, 0.2073], ["Mg", 0.5964, 0.7086, 0.9456], ["Nb", 0.4685, 0.5143, 0.8393], ["O", 0.3263, 0.3679, 0.3209], ["O", 0.7257, 0.5416, 0.1441], ["O", 0.807, 0.44, 0.8824], ["O", 0.9681, 0.8665, 0.9563], ["O", 0.2686, 0.1365, 0.3608], ["O", 0.4279, 0.9179, 0.7594], ["Nb", 0.3446, 0.0526, 0.788], ["Mg", 0.1548, 0.8523, 0.9644], ["O", 0.0904, 0.5811, 0.6014], ["O", 0.7237, 0.2035, 0.8007], ["Mg", 0.2428, 0.4617, 0.5927], ["O", 0.5939, 0.1857, 0.5336], ["Nb", 0.8267, 0.3455, 0.7533], ["Nb", 0.0903, 0.558, 0.0119], ["O", 0.3066, 0.2088, 0.8782], ["O", 0.9665, 0.9934, 0.7141], ["O", 0.9184, 0.4285, 0.649], ["O", 0.6431, 0.3982, 0.4209]]}, "structure_after_r2scan": {"lattice_angstrom": [[11.231, 0.364, 0.158], [0.364, 11.902, 0.103], [0.158, 0.103, 11.163]], "sites_fractional": [["Mg", 0.9262, 0.8255, 0.4087], ["Mg", 0.8562, 0.6916, 0.1429], ["O", 0.084, 0.8254, 0.5934], ["O", 0.0888, 0.9466, 0.1356], ["O", 0.6141, 0.1165, 0.0546], ["O", 0.2762, 0.7098, 0.6206], ["O", 0.6448, 0.3139, 0.025], ["Nb", 0.4204, 0.5214, 0.3783], ["O", 0.3621, 0.8145, 0.3701], ["O", 0.0186, 0.5324, 0.3597], ["Mg", 0.8613, 0.0857, 0.8352], ["O", 0.9223, 0.5003, 0.9999], ["O", 0.0286, 0.1482, 0.5454], ["Nb", 0.5725, 0.1957, 0.6937], ["Mg", 0.0614, 0.2814, 0.6314], ["Nb", 0.6902, 0.261, 0.4191], ["O", 0.8611, 0.093, 0.0193], ["O", 0.6101, 0.535, 0.9633], ["O", 0.8575, 0.2783, 0.4011], ["O", 0.2148, 0.5274, 0.1284], ["O", 0.6661, 0.1997, 0.2711], ["Mg", 0.5838, 0.9404, 0.8289], ["Nb", 0.2227, 0.2668, 0.3608], ["O", 0.5418, 0.6105, 0.4361], ["Nb", 0.5097, 0.2289, 0.9752], ["O", 0.3718, 0.9875, 0.2099], ["O", 0.2935, 0.0045, 0.9507], ["Nb", 0.2293, 0.7757, 0.4672], ["O", 0.5261, 0.9737, 0.4213], ["O", 0.4053, 0.1629, 0.671], ["O", 0.1984, 0.3242, 0.2031], ["O", 0.1186, 0.5913, 0.8657], ["O", 0.9385, 0.7343, 0.7707], ["O", 0.9866, 0.9772, 0.4403], ["Nb", 0.6221, 0.5004, 0.5395], ["O", 0.774, 0.5321, 0.5124], ["Nb", 0.3694, 0.9791, 0.3767], ["Nb", 0.0955, 0.7059, 0.7193], ["O", 0.1871, 0.335, 0.7211], ["O", 0.1907, 0.0506, 0.7095], ["O", 0.9471, 0.2292, 0.7734], ["O", 0.165, 0.3482, 0.4903], ["Nb", 0.7587, 0.4528, 0.0375], ["Nb", 0.3366, 0.4019, 0.1505], ["O", 0.8709, 0.0848, 0.2377], ["O", 0.832, 0.3204, 0.1186], ["O", 0.2353, 0.9437, 0.4907], ["Nb", 0.0674, 0.9962, 0.6029], ["O", 0.519, 0.1027, 0.854], ["O", 0.4157, 0.2499, 0.1145], ["O", 0.7555, 0.9604, 0.8689], ["O", 0.4415, 0.6629, 0.8609], ["O", 0.5821, 0.5309, 0.7029], ["Nb", 0.8089, 0.8122, 0.867], ["O", 0.9178, 0.691, 0.5155], ["Nb", 0.9577, 0.5453, 0.5099], ["Nb", 0.7497, 0.1858, 0.1146], ["O", 0.0371, 0.6683, 0.1073], ["O", 0.7825, 0.1038, 0.4753], ["O", 0.1777, 0.7903, 0.8278], ["Nb", 0.9477, 0.1306, 0.3838], ["O", 0.6635, 0.7797, 0.8029], ["O", 0.7614, 0.8738, 0.4855], ["Nb", 0.3639, 0.9079, 0.0619], ["O", 0.2758, 0.7878, 0.0721], ["O", 0.1515, 0.3812, 0.9754], ["O", 0.4177, 0.4524, 0.5315], ["O", 0.8786, 0.8382, 0.2286], ["O", 0.7592, 0.7348, 0.0061], ["Mg", 0.3469, 0.7752, 0.7644], ["Nb", 0.2664, 0.3561, 0.8572], ["Nb", 0.6685, 0.9964, 0.5096], ["O", 0.2763, 0.6077, 0.3867], ["O", 0.4005, 0.4145, 0.974], ["O", 0.5098, 0.8603, 0.9936], ["O", 0.3385, 0.4802, 0.7674], ["O", 0.0876, 0.1786, 0.3173], ["O", 0.6822, 0.3356, 0.6065], ["O", 0.6241, 0.0182, 0.6688], ["O", 0.1044, 0.7626, 0.3653], ["O", 0.5259, 0.3157, 0.8082], ["O", 0.4451, 0.507, 0.2042], ["Nb", 0.9331, 0.9545, 0.1247], ["Mg", 0.1349, 0.625, 0.2638], ["Mg", 0.5922, 0.7095, 0.9535], ["Nb", 0.4885, 0.5136, 0.8457], ["O", 0.3588, 0.3656, 0.3297], ["O", 0.7579, 0.5518, 0.1562], ["O", 0.7854, 0.4189, 0.8534], ["O", 0.9447, 0.8668, 0.9804], ["O", 0.3177, 0.135, 0.4003], ["O", 0.4138, 0.925, 0.7549], ["Nb", 0.3355, 0.0647, 0.7848], ["Mg", 0.1148, 0.8039, 0.0052], ["O", 0.1006, 0.5681, 0.6176], ["O", 0.7292, 0.187, 0.7668], ["Mg", 0.2523, 0.4584, 0.6058], ["O", 0.5763, 0.1798, 0.5172], ["Nb", 0.8219, 0.3273, 0.7299], ["Nb", 0.0784, 0.5343, 0.0111], ["O", 0.3294, 0.2112, 0.8958], ["O", 0.9548, 0.9882, 0.7167], ["O", 0.9289, 0.4018, 0.6196], ["O", 0.6078, 0.4024, 0.3954]]}, "run_times": ["r²SCAN and HSE06 on the channel in our DFT code, 2 runs (3 to 12 atoms): 8 to 30 s each on 16 vCPUs (AMD EPYC, Intel Xeon).", "melt and quench of the film with PET-MAD, 16 runs (125 atoms): 2,096 to 6,480 s each on 4 vCPUs (AMD EPYC).", "relaxation of the sheet on the film with PET-MAD and D3, 16 runs (161 atoms): 483 to 1,402 s each on 4 vCPUs (AMD EPYC).", "r²SCAN+rVV10 relaxation of the stack in our DFT code, 16 runs (161 atoms): 61 to 208 s each on 16 vCPUs (AMD EPYC, Intel Xeon).", "melt, quench and vibrations of the glass with PET-MAD, on its energy's gradient, 6 runs (104 atoms): 3,598 to 3,818 s each on 4 vCPUs (AMD EPYC).", "r²SCAN relaxation of the glass in our DFT code, 6 runs (104 atoms): 143 to 731 s each on 16 vCPUs (AMD EPYC, Intel Xeon).", "levels of the glass in our DFT code, once with HSE06 and twice with dielectric-dependent PBE0, 6 runs (104 atoms): 203 to 387 s each on 16 vCPUs (AMD EPYC, Intel Xeon)."]}